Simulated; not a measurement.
{"formula": "B6O", "space_group": "R-3m", "property": "the elastic constants, and the bulk, shear and Young's moduli, in a hybrid", "method": {"name": "small strains in a hybrid, starting from the crystal as relaxed in HSEsol", "program": "dft", "run_in": "HSEsol", "as_run": ["The DFT code strained the relaxed crystal in HSEsol. Its stresses are corrected for a coarse k-mesh by runs of r²SCAN."], "in_general": "The crystal is strained slightly along each independent direction, in the hybrid that relaxed it and its own magnetic order. Each cell's atoms are relaxed on a coarse k-mesh, and r²SCAN's change of stress on a fine one corrects for that, except in a magnetic or correlated insulator, or where a strain nearly closes r²SCAN's gap. The moduli are Hill's means at 0 K. The DFT code relaxes the crystal and each strained cell's atoms, and gives the stresses. Our own scripts combine them and fit the constants."}, "notes": ["The DFT code strained the relaxed crystal in HSEsol. Its stresses are corrected for a coarse k-mesh by runs of r²SCAN."], "values": {"bulk_modulus_in_GPa": 245, "shear_modulus_in_GPa": 223, "Young's_modulus_in_GPa": 513}, "structure": {"cell": {"a": 5.34, "c": 12.223}, "sites": [["B", "18h", 0.1105, 0.8895, 0.3877], ["B", "18h", 0.1576, 0.8424, 0.1404], ["O", "6c", 0, 0, 0.122]], "relaxed_in": "HSEsol", "starting_structure": "a measured one from the Crystallography Open Database"}, "notes_on_the_results": {"notes": ["Elastic constants in GPa (atoms relaxed under strains of about 1%, x along a and y in the plane of a and b): C₁₁ = 633, C₁₂ = 137, C₁₃ = 52.3, C₃₃ = 492, C₄₄ = 190, C₁₄ = 25.2.", "A polycrystal, by Hill's mean: bulk modulus 245 GPa, shear modulus 223 GPa, Young's modulus 513 GPa, Poisson's ratio 0.15.", "Held at the hybrid's lattice and not its own, and with its atoms relaxed, r²SCAN gives a bulk modulus of 251 GPa and a shear modulus of 223 GPa."]}, "run_times": {"this_calculation": ["r²SCAN relaxation in a fixed cell for the elastic constants (14 atoms, 6×6×6 k-mesh, 4 steps): 8 s on 4 vCPUs (AMD EPYC).", "r²SCAN relaxation in a fixed cell for the elastic constants, 4 runs (14 atoms, 6×6×6 k-mesh, 4 steps): 5 to 10 s each on 16 vCPUs, summing to 25 s.", "HSEsol relaxation in a fixed cell for the elastic constants, 4 runs (14 atoms, 4×4×4 k-mesh, 3 steps): 23 to 42 s each on 16 vCPUs, summing to 2.0 min.", "r²SCAN single point for the elastic constants, 8 runs (14 atoms): from 3 s (4×4×4 k-mesh) to 6 s (6×6×6 k-mesh) on 4 vCPUs (AMD EPYC), summing to 35 s.", "Together these used 41 vCPU-minutes."]}}